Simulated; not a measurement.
{"formula": "Bi2CoSnO6", "space_group": "P2_1/c", "property": "altermagnetism and spin splitting", "method": {"name": "r²SCAN+U (U = 2.3 eV on Co)", "program": "dft", "known_error": "Its classing of a given order agreed with a second analysis for all 137 antiferromagnets in our tests, so it is as sure as the calculated order and structure."}, "notes": ["The values leave out spin–orbit coupling.", "The remaining notes are on the crystal's structure and ground state.", "In our tests on oxides, the gap in r²SCAN with a U missed measured ones by 0.5 eV on average, and was about as often too wide as too narrow.", "With spin–orbit coupling a gap in r²SCAN+U is usually too narrow, so it needn't be nearer the real one than the gap without.", "r²SCAN+U can choose the wrong magnetic order, or give one to a crystal that really has none."], "caution": "The crystal's structure or ground state is in some doubt; see the notes after the results.", "structure": {"cell": {"a": 5.52, "b": 5.895, "c": 9.603, "beta": 124.59}, "sites": [["Bi", "4e", 0.2408, 0.0475, 0.751], ["Co", "2a", 0, 0, 0], ["Sn", "2d", 0.5, 0, 0.5], ["O", "4e", 0.1361, 0.1825, 0.4506], ["O", "4e", 0.2743, 0.696, 0.4475], ["O", "4e", 0.3668, 0.0367, 0.2507]], "relaxed_in": "r²SCAN+U (U = 2.3 eV on Co)", "starting_structure": "a calculated one from the Alexandria database"}, "values": {"is_altermagnet": false, "largest_spin_moment_within_a_sphere_μB": 2.62, "best_other_order_less_best_altermagnet_meV_per_magnetic_atom": -0.6}, "ground_state": {"method": "r²SCAN+U", "program": "dft", "energy_above_hull_meV_per_atom": 50, "magnetic_order": "antiferromagnetic"}, "notes_on_the_results": {"notes": ["In the calculated order, spins are opposed in all of the Co–Co pairs at 5.52 Å and in half at 5.63 Å. The real crystal's pattern can be another.", "It isn't an altermagnet, since a translation takes one spin's atoms to the other's, which makes the two spins' bands the same at every k-point. Of the orders that were searched, the best altermagnet lies 0.6 meV per Co higher. That compares the best order of each sort on the structure and k-points of the search's rougher runs, and so leaves out what each gains by relaxing.", "The remaining notes are on the crystal's structure and ground state.", "The ground state's band edges weren't searched for again with spin–orbit coupling, so its gap with that may be too wide."]}}